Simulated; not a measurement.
{"formula": "NaBa4B10O18ClF2", "space_group": "P2_1/c", "property": "refractive index and optical absorption", "method": {"name": "r²SCAN by independent particles, moved to HSE06's gap, without excitons, local fields, phonons or spin–orbit coupling", "program": "dft", "known_error": "In our tests on 54 crystals with direct gaps over 1.2 eV, it missed the refractive index measured below the gap by 3% on average, while Abbe numbers were about a quarter too high, and absorption near the edge was often only half the measured."}, "notes": ["The onsets share the error of HSE06's gap. In our tests on 19 crystals other than halides to which it gave over 6 eV, HSE06 missed the measured gap, mostly an edge of absorption, by 0.65 eV on average, and was usually too narrow.", "The remaining notes are on the crystal's structure and ground state.", "The gap in r²SCAN is typically 20 to 30% too narrow, by our tests."], "values": {"refractive_index_at_long_wavelengths": 1.64, "electronic_permittivity": 2.7, "refractive_index_at_589_nm": 1.65, "refractive_index_at_589_nm_by_polarisation": {"at 5° from c": 1.65, "along b": 1.65, "nearly perpendicular to the bc plane": 1.66}, "birefringence_at_long_wavelengths": 0.014, "birefringence_at_589_nm": 0.014, "abbe_number": 73, "onset_of_direct_absorption_at_1_per_μm_eV": 7.01, "onset_above_band_gap_eV": 0.32, "onset_of_direct_absorption_at_10_per_μm_eV": 8.21, "direct_absorption_at_589_nm_per_μm": 0, "efficiency_of_an_ideal_solar_cell_0.5_μm_thick_by_direct_absorption_percent": 0.0}, "structure": {"cell": {"a": 6.74, "b": 11.453, "c": 13.118, "beta": 118.99}, "sites": [["Na", "2a", 0, 0, 0], ["Ba", "4e", 0.3023, 0.0319, 0.8034], ["Ba", "4e", 0.3595, 0.2049, 0.5309], ["B", "4e", 0.053, 0.2012, 0.1947], ["B", "4e", 0.1607, 0.7188, 0.6993], ["B", "4e", 0.2172, 0.7274, 0.5263], ["B", "4e", 0.2556, 0.0088, 0.2562], ["B", "4e", 0.4821, 0.191, 0.2877], ["O", "4e", 0.0404, 0.2487, 0.2943], ["O", "4e", 0.0549, 0.0678, 0.196], ["O", "4e", 0.0775, 0.6996, 0.5709], ["O", "4e", 0.1531, 0.7327, 0.4117], ["O", "4e", 0.2644, 0.24, 0.1989], ["O", "4e", 0.2698, 0.6091, 0.764], ["O", "4e", 0.3429, 0.695, 0.2472], ["O", "4e", 0.4455, 0.7432, 0.6023], ["O", "4e", 0.4566, 0.0672, 0.3111], ["Cl", "2c", 0, 0, 0.5], ["F", "4e", 0.3392, 0.0596, 0.0224]], "relaxed_in": "r²SCAN", "starting_structure": "a measured one from the Crystallography Open Database"}, "ground_state": {"method": "r²SCAN", "program": "dft", "energy_above_hull_meV_per_atom": 0, "magnetic_order": "none"}, "notes_on_the_results": {"notes": ["Every transition is moved up by 0.98 eV, which makes the least direct gap 6.69 eV, as in HSE06. That is also its band gap.", "The transition across r²SCAN's least direct gap, at Γ, is weak: its Kane energy 2|p|²/m is 0.14 eV, as a mean over polarisations. That is summed over the 2 transitions within about 0.03 eV of the lowest. The first transition at that point whose mean Kane energy is 1 eV or more lies 0.65 eV higher.", "Direct absorption that is under 1 per μm, but can still matter in a thick piece, begins at the least direct gap of 6.69 eV.", "Some polarisation reaches 1 per μm at 6.92 eV, and at 7.28 eV all of them do, a spread of 0.36 eV. The first polarisation lies nearly perpendicular to the bc plane and the last nearly perpendicular to the ab plane, 66° apart.", "Up to 14 eV, the mean ε₂, smoothed by 0.1 eV, has a peak of 3.1 at 10.3 eV."]}, "run_times": {"this_property": ["HSE06 single point with band energies (72 atoms, 12 k-points, bands at 6 k-points): 57 s on 32 vCPUs (AMD EPYC).", "r²SCAN single point with independent-particle optics (72 atoms, 24 k-points, 458 bands, k·p interpolation between the k-points): 2.1 min on 16 vCPUs (AMD EPYC).", "r²SCAN single point with independent-particle optics (72 atoms, 24 k-points, 1 k-point for the optics, 178 empty bands): 53 s on 16 vCPUs (AMD EPYC).", "Together these used 78 vCPU-minutes."]}}